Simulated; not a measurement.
{"formula": "V2O5", "space_group": "P2_1/m", "property": "lattice thermal conductivity", "of": {"temperature_K": 600}, "method": {"name": "the phonons' Boltzmann equation with three-phonon, four-phonon and isotope scattering, and wave-like tunnelling between branches, on forces from r²SCAN+rVV10", "program": "The DFT code, phono3py 4.13 and FourPhonon 1.3, with our own scripts for the force constants", "known_error": "Our test against measurement left out runs that failed such a check."}, "notes": ["Wavevectors q are in the reciprocal axes of the conventional cell.", "The remaining notes are on the crystal's structure and ground state.", "The measured crystal that matches it was made under high pressure, and may be only metastable at normal pressure.", "A real form can lie above another if it is made at high pressure or temperature. DFT can also misrank two forms, as r²SCAN puts rutile above anatase, and hcp Co above bcc.", "The gap in r²SCAN+rVV10 is typically 20 to 30% too narrow, by our tests."], "caution": "Some of these results are doubtful; see the notes after them.", "values": {"conductivity_W_per_m_K": null}, "structure": {"cell": {"a": 6.261, "b": 3.537, "c": 7.043, "beta": 90.46}, "sites": [["V", "2e", 0.1953, 0.25, 0.4002], ["V", "2e", 0.742, 0.25, 0.2181], ["O", "2e", 0.0369, 0.25, 0.1983], ["O", "2e", 0.261, 0.25, 0.6958], ["O", "2e", 0.4397, 0.25, 0.3242], ["O", "2e", 0.6765, 0.25, 0.0038], ["O", "2e", 0.8542, 0.25, 0.5325]], "relaxed_in": "r²SCAN+rVV10", "starting_structure": "a measured one from the Crystallography Open Database"}, "ground_state": {"method": "r²SCAN+rVV10", "program": "dft", "energy_above_hull_meV_per_atom": 16, "magnetic_order": "none"}, "notes_on_the_results": {"notes": ["The conductivity isn't settled, since much of the heat would pass by tunnelling between modes, which this method overestimates in a crystal of weakly bound layers, chains or molecules.", "The solution itself came to 3.74 W/(m K), as a mean over directions. That and the figures below may be far off, and count as no values. The force constants were fitted to the forces in 100 randomly displaced supercells, with Born charges found by perturbation theory with r²SCAN.", "By direction, the solution came to 3.68 W/(m K) along a, 6.23 along b and 1.31 along c. The lowest isn't settled, since much of it is tunnelling between modes, which this method overestimates across weakly bound layers or chains.", "The heat capacity is 3.34 MJ/(m³ K). In displacements as large as classical thermal motion's, the cubic forces are 21% of the harmonic ones. The strongest bonds set that figure, which says little of a loosely held atom. Over all the modes, most of which carry little heat, the phonons' widths are on average 5.3% of their frequencies. Four-phonon collisions make 14% of the scattering of those that carry the heat.", "Half of the heat is carried by phonons below 83 cm⁻¹, and nine tenths below 448, in a spectrum that reaches 1120 and whose widest gap runs from 863 to 954. Half is carried by free paths of over 6.8 nm, in modes that hold 1.6% of the heat capacity. Half is carried by phonons that are faster than 3.3 km/s, and half by those that live longer than 2.1 ps. These medians follow whichever modes still carry the heat, so more scattering can raise them.", "By frequency, in steps of 100 cm⁻¹ from zero, the shares of the heat are 55, 19, 5, 9, 3, 2 and 2%, with 5% above 700. By branch, counted from the lowest at each wavevector, the first 6 carry 20, 26, 15, 5, 3 and 2%, and the other 36 together 29%.", "These are the 8 modes with the largest shares of the heat on this mesh of 637 wavevectors, each with its number of equivalent wavevectors, its frequency, speed and lifetime, and their joint share: branch 2 at q = (0, 1/13, 0), ×2, 31 cm⁻¹, 4.3 km/s, 38 ps, 3.7%; branch 2 at q = (1/7, 0, 0), ×2, 33 cm⁻¹, 4.2 km/s, 35 ps, 3.5%; branch 3 at q = (0, 0, 1/7), ×2, 27 cm⁻¹, 3.8 km/s, 27 ps, 1.9%; branch 2 at q = (0, 1/13, 1/7), ×4, 37 cm⁻¹, 3.8 km/s, 13 ps, 1.6%; branch 3 at q = (0, 1/13, 1/7), ×4, 64 cm⁻¹, 7.1 km/s, 3.3 ps, 1.5%; branch 2 at q = (1/7, 0, 1/7), ×2, 40 cm⁻¹, 4.0 km/s, 17 ps, 1.2%; branch 2 at q = (0, 0, 1/7), ×2, 22 cm⁻¹, 3.3 km/s, 24 ps, 1.2%; branch 1 at q = (0, 1/13, 0), ×2, 23 cm⁻¹, 3.3 km/s, 21 ps, 1.2%. The modes nearest Γ also stand for the longer waves that the mesh misses, so their shares, and those of the lowest frequencies, depend on the mesh.", "It would be 16% higher without four-phonon scattering, the same with one isotope of each element, and 1% lower by relaxation times, which treat every collision as resisting the flow. Tunnelling between modes gives 21% of it, or 0.79 W/(m K), which is left out of the shares of the heat above. Tunnelling isn't calculated again for any figure in grains, with one isotope or without four-phonon scattering. Our own correction for the longest sound waves, which phono3py's mesh samples poorly, gives 9% of the conductivity. In grains of 100 nm, whose walls scatter every phonon, it is 3.24 W/(m K), or 87% as much.", "At 600 K its phonons are strongly damped. Heat then also shifts their frequencies, which is left out, and can change the value by a third or more.", "A separate calculation of its harmonic spectrum, by frozen waves, found no imaginary mode at its own wavevectors.", "The remaining notes are on the crystal's structure and ground state.", "The crystal lies 16 meV per atom above another structure of this formula, one from our own calculations in space group P4/n."]}, "run_times": {"this_property": ["Drawing of randomly displaced supercells: 2 s on 4 vCPUs (AMD EPYC).", "r²SCAN+rVV10 single point, 104 runs: from 7 s (42 atoms, 18 k-points) to 44 s (70 atoms, 3×3×3 k-mesh) on 16 vCPUs (AMD EPYC), summing to 25 min.", "r²SCAN DFPT permittivity and Born charges with their ground state (14 atoms, 96 k-points, 96-point k-mesh for the density and further k-points of its own for the field's response): 10 s on 16 vCPUs (AMD EPYC).", "phono3py and FourPhonon, phonon Boltzmann transport with three-phonon scattering and randomly sampled four-phonon processes, after a fit of force constants to given forces (14 atoms, 637 three-phonon q-points): 6.0 min on 16 vCPUs (AMD EPYC).", "Together these used 8.4 vCPU-hours."]}}